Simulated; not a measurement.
{"series": "Zr(CH3)* + H* → Zr* + CH4*, on the clean faces of conductors", "what_changes": "the face", "about": "These values are gathered from the members' own records, and the series may have further members that aren't given here. A pair of members is compared in the methods that have both. The methods disagree on it if two put it in opposite orders, each by more than any stated margin, and it's otherwise too close to tell if one is within that margin. Signs are counted likewise. A percentage is null where the mean size is within the margin. Agreement between methods doesn't show that they're right.", "quantities": [{"quantity": "the reaction's energy, in eV", "methods_and_checks": ["Plane-wave PAW DFT. rev-vdW-DF2 made the structures and vibrations, from starts that learned potentials proposed, and r²SCAN+rVV10, optB88-vdW and RPBE are single points on those structures. optB88-vdW is close kin to rev-vdW-DF2, so their agreement shows little, and RPBE has no dispersion, so it binds large fragments too weakly. A star marks what is adsorbed. Each fragment is alone in its cell on a clean face, where a film that grows is crowded and rough. Energies are electronic, with no zero-point energy unless they say so. Against 9 binding energies of H, O and small molecules on Ru, Rh and Ir, derived from measurements, the mean absolute error was 0.33 eV (29% of the mean size) in rev-vdW-DF2, 0.49 (43%) in r²SCAN+rVV10, 0.33 (29%) in optB88-vdW and 0.29 (25%) in RPBE. In rev-vdW-DF2, all of them were too strong. RPBE's error is mostly that of NH₃ and two alkanes, which it binds too weakly or not at all. In rev-vdW-DF2, 7 differences between them of over 0.2 eV (0.61 on average) were 25% off, and 100% had the right sign. So rev-vdW-DF2 missed our pass mark (0.2 eV and 25%, with differences under 50% off and 85% right in sign). Trends between faces are barely tested. No measured case had a halogen, a precursor or a large ligand, or was on Mo or a compound. In all 26 whole reactions that were checked against tabulated enthalpies (of metal halides, carbonyls and RuO₄), all four methods put the way from the gaseous precursor to the film too far uphill, by a mean 1.6 to 1.9 eV a molecule (47% to 57% of the mean size). Their spread doesn't show this error, and how it's shared among the steps is unknown."], "members": [{"member": "D0₂₃-ZrAl₃(110)", "rev-vdW-DF2": 0.23, "r²SCAN+rVV10": 0.3, "optB88-vdW": 0.24, "RPBE": 0.13}, {"member": "ZrSi₂(021)", "rev-vdW-DF2": 0.3, "r²SCAN+rVV10": 0.45, "optB88-vdW": 0.3, "RPBE": 0.18}], "agreement": {"margin": 0.05, "all methods but RPBE": {"on_each_member's_sign": {"agree": 2, "disagree": 0}, "on_each_pair's_order": {"agree": 1, "disagree": 0}}, "all methods": {"on_each_member's_sign": {"agree": 2, "disagree": 0}, "on_each_pair's_order": {"agree": 0, "disagree": 0, "too_close_to_tell": 1}}, "r²SCAN+rVV10 against rev-vdW-DF2": {"on_each_member's_sign": {"agree": 2, "disagree": 0}, "on_each_pair's_order": {"agree": 1, "disagree": 0}, "mean_difference": 0.11, "mean_absolute_difference_as_percent_of_the_mean_size": 41.5, "mean_absolute_difference_in_changes_between_members_as_percent_of_their_mean_size": 114.3}, "optB88-vdW against rev-vdW-DF2": {"on_each_member's_sign": {"agree": 2, "disagree": 0}, "on_each_pair's_order": {"agree": 1, "disagree": 0}, "mean_difference": 0.005, "mean_absolute_difference_as_percent_of_the_mean_size": 1.9, "mean_absolute_difference_in_changes_between_members_as_percent_of_their_mean_size": 14.3}, "RPBE against rev-vdW-DF2": {"on_each_member's_sign": {"agree": 2, "disagree": 0}, "on_each_pair's_order": {"agree": 0, "disagree": 0, "too_close_to_tell": 1}, "mean_difference": -0.11, "mean_absolute_difference_as_percent_of_the_mean_size": 41.5, "mean_absolute_difference_in_changes_between_members_as_percent_of_their_mean_size": 28.6}}}, {"quantity": "the barrier, as the rise from the reactants to the highest of them, the top and the products, in eV", "methods_and_checks": ["Plane-wave PAW DFT. rev-vdW-DF2 made the structures and vibrations, from starts that learned potentials proposed, and r²SCAN+rVV10, optB88-vdW and RPBE are single points on those structures. optB88-vdW is close kin to rev-vdW-DF2, so their agreement shows little, and RPBE has no dispersion, so it binds large fragments too weakly. A star marks what is adsorbed. Each fragment is alone in its cell on a clean face, where a film that grows is crowded and rough. Energies are electronic, with no zero-point energy unless they say so. Against 15 barriers of small molecules on Ru, Rh, Ir and NiAl, derived from measurements (three are those of functionals that match molecular beams, one of them RPBE), the mean absolute error was 0.41 eV (46% of the mean size) in rev-vdW-DF2, 0.50 (55%) in r²SCAN+rVV10, 0.35 (39%) in optB88-vdW and 0.16 (18%) in RPBE. On average rev-vdW-DF2 put the 7 from the gas 0.56 eV (77%) too low, the 5 splittings on the surface 0.29 eV (31%) too low and the 3 recombinations 0.28 eV (22%) too high. In rev-vdW-DF2, 29 differences between them of over 0.2 eV (0.87 on average) were 58% off, and 86% had the right sign. So rev-vdW-DF2 missed our pass mark (0.2 eV and 25%, with differences under 50% off and 85% right in sign). RPBE met it. Trends between faces are barely tested. No measured case had a halogen, a precursor or a large ligand, or was on Mo or a silicide. In all 26 whole reactions that were checked against tabulated enthalpies (of metal halides, carbonyls and RuO₄), all four methods put the way from the gaseous precursor to the film too far uphill, by a mean 1.6 to 1.9 eV a molecule (47% to 57% of the mean size). Their spread doesn't show this error, and how it's shared among the steps is unknown."], "members": [{"member": "D0₂₃-ZrAl₃(110)", "note": "The minimum just before the top, with the reactants side by side, lies 0.21 eV below them apart, so the barrier from there is that much higher.", "rev-vdW-DF2": 0.48, "r²SCAN+rVV10": 0.51, "optB88-vdW": 0.55, "RPBE": 0.55}, {"member": "ZrSi₂(021)", "note": "On the lowest proposed path DFT couldn't converge this step's saddle, so the barrier is only an estimate, which may be too high or too low.", "rev-vdW-DF2": 0.93, "r²SCAN+rVV10": 1.03, "optB88-vdW": 1.0, "RPBE": 0.98}], "agreement": {"margin": 0.05, "all methods but RPBE": {"on_each_member's_sign": {"agree": 2, "disagree": 0}, "on_each_pair's_order": {"agree": 1, "disagree": 0}}, "all methods": {"on_each_member's_sign": {"agree": 2, "disagree": 0}, "on_each_pair's_order": {"agree": 1, "disagree": 0}}, "r²SCAN+rVV10 against rev-vdW-DF2": {"on_each_member's_sign": {"agree": 2, "disagree": 0}, "on_each_pair's_order": {"agree": 1, "disagree": 0}, "mean_difference": 0.065, "mean_absolute_difference_as_percent_of_the_mean_size": 9.2, "mean_absolute_difference_in_changes_between_members_as_percent_of_their_mean_size": 15.6}, "optB88-vdW against rev-vdW-DF2": {"on_each_member's_sign": {"agree": 2, "disagree": 0}, "on_each_pair's_order": {"agree": 1, "disagree": 0}, "mean_difference": 0.07, "mean_absolute_difference_as_percent_of_the_mean_size": 9.9, "mean_absolute_difference_in_changes_between_members_as_percent_of_their_mean_size": 0.0}, "RPBE against rev-vdW-DF2": {"on_each_member's_sign": {"agree": 2, "disagree": 0}, "on_each_pair's_order": {"agree": 1, "disagree": 0}, "mean_difference": 0.06, "mean_absolute_difference_as_percent_of_the_mean_size": 8.5, "mean_absolute_difference_in_changes_between_members_as_percent_of_their_mean_size": 4.4}}}]}